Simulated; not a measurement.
{"formula": "SrAg2GeSe2S2", "space_group": "C2", "property": "Pockels effect", "method": {"name": "r²SCAN perturbation theory for χ⁽²⁾, the Raman tensors, the Born charges and the vibrations at Γ, in a clamped cell at 0 K and at low optical frequency", "program": "The DFT code, with our own scripts for combining those by Veithen, Gonze and Ghosez's formula", "known_error": "The error of these figures isn't known, since our tests against measurement counted no such run."}, "notes": ["The remaining notes are on the crystal's structure and ground state.", "r²SCAN puts Cu's and Ag's filled d levels too high, so such a compound's gap is typically 0.6 to 1.1 eV too narrow, and can close."], "caution": "Some of these results are doubtful; see the notes after them.", "values": {"largest_r_pm_per_V": null, "largest_n3r_pm_per_V": null, "largest_n3r_over_the_permittivity_along_the_field_pm_per_V": null}, "structure": {"cell": {"a": 10.481, "b": 6.945, "c": 7.131, "beta": 131.74}, "sites": [["Ag", "4c", 0.1929, 0, 0.6766], ["Sr", "2a", 0, 1.0054, 0], ["Ge", "2b", 0, 0.4947, 0.5], ["Se", "4c", 0.1655, 0.6952, 0.8589], ["S", "4c", 0.1682, 0.3133, 0.4857]], "relaxed_in": "r²SCAN", "starting_structure": "a calculated one from the Open Quantum Materials Database"}, "ground_state": {"method": "r²SCAN", "program": "dft", "energy_above_hull_meV_per_atom": 7, "magnetic_order": "none"}, "notes_on_the_results": {"notes": ["This run failed a check, so its figures are only in these notes, as calculated, and aren't given as values. In r²SCAN the least direct gap is only 0.67 eV, under our limit of 0.7 eV, below which a response of third order depends strongly on the gap, and may not be converged.", "The electrons' response keeps r²SCAN's own gap, which is about 0.6 eV on its k-mesh, though a mesh can miss the band edges. The cell is clamped, as above its acoustic resonances, so the part that a piezoelectric strain adds is left out.", "r in pm/V, with its electrons' and its ions' parts in brackets, and x along a, y along b and z normal to both: r₄₃ = −3.94 (−1.16, −2.78), r₃₂ = −3.93 (−1.28, −2.65), r₁₂ = +3.12 (+1.35, +1.77), r₆₁ = +2.91 (+1.12, +1.78), r₄₁ = +0.99 (+0.24, +0.76), r₆₃ = −0.81 (+0.09, −0.90), and the other independent entries are smaller.", "The largest coefficient for any polarisation of the light and direction of the field is 4.69 pm/V, for light polarised at θ = 40° from z and φ = 77° from x, and a field at θ = 33° from z and φ = 125° from x. The clamped permittivity along that field is 17.5.", "Of that coefficient, taken as positive, the electrons give +1.29 pm/V and the ions +3.40. The ions' largest parts come from the vibrations at 70 cm⁻¹ (+1.34 pm/V, with its kinetic energy 63% on Sr, 15% on Se and 10% on Ag), 174 cm⁻¹ (+0.59 pm/V, with 45% on S, 33% on Se and 16% on Ge) and 48 cm⁻¹ (+0.53 pm/V, with 60% on Ag, 12% on Se and 11% on S).", "The electrons' refractive index n at low frequency is 2.405 for light polarised at θ = 57° from z and φ = 0° from x; 2.597 at θ = 33° from z and φ = 180° from x; 2.691 along b (x lies along a, and z is normal to a and b). A field E changes the refractive index n by −n³rE/2.", "The product n³r reaches 80.7 pm/V, for about the same light and field as r.", "The ratio of n³r to the clamped permittivity along the field reaches 5.07 pm/V, for light polarised at θ = 31° from z and φ = 100° from x, and a field at θ = 52° from z and φ = 79° from x. There n is 2.587, the clamped permittivity is 14.3, and r is 4.19 pm/V, of which the electrons give +1.28 pm/V and the ions +2.92. The ions' largest parts come from the vibrations at 56 cm⁻¹ (+1.44 pm/V, with its kinetic energy 70% on Ag, 15% on Sr and 10% on Se) and 242 cm⁻¹ (−0.93 pm/V, with 56% on Se, 31% on Ge and 13% on S)."]}, "run_times": {"this_property": ["r²SCAN DFPT Raman tensors and χ⁽²⁾ with their ground state (8 atoms, 4×4×4 k-mesh, 900-point k-mesh for the density and further k-points of its own for the field's response): 24 min on 16 vCPUs (AMD EPYC).", "r²SCAN DFPT Γ-point phonons, permittivity and Born charges with their ground state (8 atoms, 192 k-points, 726-point k-mesh for the density and further k-points of its own for the field's response): 3.7 min on 16 vCPUs (Intel Xeon).", "Together these used 7.5 vCPU-hours."]}}